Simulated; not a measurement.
{"formula": "C7H11NO3S", "space_group": "Cc", "property": "relaxed structure and formation energy", "method": {"name": "r²SCAN+rVV10", "program": "dft", "known_error": "On molecular and organic crystals with hydrogen in our tests, none with a Hubbard U, it put 14 formation energies 0.1 eV per atom below their measured enthalpies, and made volumes 5% too small, on average. Its competing phases and elements may have used any of our builds. Put on one zero, their energies agreed within 0.13 meV per atom in nine of ten, but about one magnetic run in fifty ended in another state."}, "notes": ["A learned potential took the relaxation's first steps, and DFT finished it. No distortion of lower symmetry was looked for, except any that an order of spins or orbitals brings, so the crystal may be unstable against one.", "The hull is built from a list of measured and predicted phases of these elements, in the same method. Most of those were relaxed by a learned potential and then loosely by DFT, which in a few left the potential's cell as it was.", "The formation energy leaves out zero-point energy, which matters with so much hydrogen.", "The cohesive energy is relative to free atoms, and not to free molecules.", "An organic compound can lie far above the hull and still keep, since its bonds change only over high barriers.", "The groups are judged by their atoms' distances, and leave out bonds to metals.", "A label such as C1 counts that element's sites, in the structure's order.", "The formation energy is relative to graphite, H₂ molecules, O₂ molecules, N₂ molecules and orthorhombic S₈.", "Our list of phases has no other structure of this formula, so none was compared.", "In a crystal of molecules, the gap in r²SCAN+rVV10 was typically 35 to 45% narrower than by G₀W₀ in our tests."], "structure": {"cell": {"a": 7.06, "b": 10.186, "c": 10.893, "beta": 105.57}, "sites": [["C", "4a", 0, 0.0319, 0], ["C", "4a", 0.0222, 0.4398, 0.6318], ["C", "4a", 0.0709, 0.1748, 0.0159], ["C", "4a", 0.0978, 0.0447, 0.6254], ["C", "4a", 0.2484, 0.2068, 0.9669], ["C", "4a", 0.4357, 0.0364, 0.2414], ["C", "4a", 0.4391, 0.1326, 0.013], ["H", "4a", 0.0485, 0.3282, 0.4683], ["H", "4a", 0.0378, 0.012, 0.4184], ["H", "4a", 0.182, 0.4451, 0.6624], ["H", "4a", 0.1914, 0.124, 0.6093], ["H", "4a", 0.2007, 0.1948, 0.8631], ["H", "4a", 0.2834, 0.3109, 0.9833], ["H", "4a", 0.3402, 0.4703, 0.4816], ["H", "4a", 0.4529, 0.2566, 0.4738], ["H", "4a", 0.476, 0.063, 0.7762], ["H", "4a", 0.5048, 0.1027, 0.3188], ["H", "4a", 0.4856, 0.4146, 0.1662], ["O", "4a", 0.2728, 0.2921, 0.2384], ["O", "4a", 0.4376, 0.009, 0.5144], ["O", "4a", 0.4434, 0.3019, 0.7207], ["N", "4a", 0.2225, 0.0459, 0.2197], ["S", "4a", 0.1269, 0.1933, 0.1858]], "relaxed_in": "r²SCAN+rVV10", "before_relaxation": {"source": "a measured one from the Crystallography Open Database", "space_group": "Cc", "cell": {"a": 7.172, "b": 10.348, "c": 11.029, "beta": 104.86}, "sites": [["C", "4a", 0, 0.0319, 0], ["C", "4a", 0.0107, 0.4355, 0.6277], ["C", "4a", 0.0669, 0.1741, 0.0147], ["C", "4a", 0.0926, 0.042, 0.622], ["C", "4a", 0.2411, 0.2062, 0.9651], ["C", "4a", 0.4247, 0.0394, 0.2361], ["C", "4a", 0.429, 0.1347, 0.0109], ["H", "4a", 0.0319, 0.3292, 0.4743], ["H", "4a", 0.0389, 0.0082, 0.4287], ["H", "4a", 0.155, 0.4351, 0.6525], ["H", "4a", 0.1731, 0.1135, 0.6038], ["H", "4a", 0.2005, 0.1956, 0.8728], ["H", "4a", 0.2692, 0.2991, 0.9815], ["H", "4a", 0.3577, 0.4723, 0.4826], ["H", "4a", 0.4569, 0.2682, 0.474], ["H", "4a", 0.4647, 0.0484, 0.7681], ["H", "4a", 0.4842, 0.101, 0.3036], ["H", "4a", 0.4904, 0.4203, 0.1567], ["O", "4a", 0.2611, 0.2908, 0.231], ["O", "4a", 0.4308, 0.0049, 0.512], ["O", "4a", 0.4399, 0.3035, 0.7162], ["N", "4a", 0.2146, 0.048, 0.2159], ["S", "4a", 0.12, 0.1924, 0.1811]]}}, "values": {"formation_energy_eV_per_atom": -0.259, "energy_above_hull_meV_per_atom": 265, "cohesive_energy_eV_per_atom": 4.44, "band_gap_eV": 5.59, "gap_is_direct": false, "least_direct_gap_eV": 5.69, "density_g_per_cm3": 1.67, "volume_Å3_per_atom": 8.2, "magnetic_order": "none", "covalent_groups_of_non_metals_per_formula_unit": {"C7H11NO3S": 1}, "dimensions_of_bonding": 0, "is_polar": true, "nearest_neighbours_Å": {"C–H": 1.09, "C–O": 1.44, "O–S": 1.44, "C–N": 1.46}, "neighbours": {"C1 and C5": "2 H at 1.09 to 1.10 Å (106 to 108° apart) and 2 C at 1.51 to 1.56 Å (C–C–C 109 to 121°)", "C2 and C7": "1 H at 1.09 Å, 1 O at 1.44 Å and 2 C at 1.47 to 1.51 Å", "C3": "1 H at 1.09 Å, 2 C at 1.52 and 1.53 Å (C–C–C 116°) and 1 S at 1.80 Å", "C4 and C6": "2 H at 1.09 Å (107 to 109° apart), 1 N at 1.46 to 1.48 Å and 1 C at 1.50 to 1.56 Å (N–C–C 110 to 119°)", "H1, H2, H3, H4, H5, H6, H7, H8, H9, H10 and H11": "1 C at 1.09 to 1.10 Å", "O1 and O3": "1 S at 1.44 to 1.45 Å", "O2": "2 C at 1.44 Å (61° apart)", "N": "2 C at 1.46 and 1.48 Å (118° apart) and 1 S at 1.65 Å", "S": "2 O at 1.44 and 1.45 Å (118° apart), 1 N at 1.65 Å and 1 C at 1.80 Å"}, "lowest_mixture_of_other_formulas": [{"formula": "H2O", "space_group": "R-3", "share_of_atoms": 0.391, "formation_energy_eV_per_atom": -1.067, "structure_is_from": "the Materials Project"}, {"formula": "C", "share_of_atoms": 0.293}, {"formula": "(NH4)2S", "space_group": "Fm-3m", "share_of_atoms": 0.179, "formation_energy_eV_per_atom": -0.377, "structure_is_from": "OQMD"}, {"formula": "(NH4)2S5", "space_group": "P2_1/c", "share_of_atoms": 0.082, "formation_energy_eV_per_atom": -0.3, "structure_is_from": "the Materials Project"}, {"formula": "CH4", "space_group": "I-43m", "share_of_atoms": 0.054, "formation_energy_eV_per_atom": -0.258, "structure_is_from": "the Materials Project"}], "energy_above_that_mixture_meV_per_atom": 265}, "measured": ["Measured at 150 K: a = 7.172 Å, b = 10.348 Å, c = 11.029 Å and β = 104.86° (Journal of Organic Chemistry, 2006; COD 4021914). The relaxed volume is 4.6% smaller. In the measured cell, the relaxed fractional coordinates put every atom but H within 0.06 Å of its measured place, and every H within 0.18 Å. A measured place of H is often rough, above all where it was found with X-rays, which hardly see H and put it too near the atom that it is bonded to.", "Measured: volume 8.60 Å³/atom (150 K, diffraction)."], "notes_on_the_results": {"notes": ["The strongest bonds, judged by their lengths, form separate C₇H₁₁O₃NS groups, and the shortest contact between those is H–O at 2.25 Å. Between atoms other than H it is C–O at 2.98 Å.", "No moments survive from a start with parallel spins.", "The band gap is indirect, from a point near k = (0.41, 0.07, 0.07) to Γ. The least direct gap lies at Γ. Here k is in the reciprocal axes of the conventional cell."]}, "run_times": {"relaxation_and_ground_state": ["The learned potential PET-MAD, first guess at the structure, which DFT may not use (46 atoms): 31 s on 4 vCPUs (AMD EPYC).", "r²SCAN+rVV10 single point (46 atoms, 30 k-points, spin-polarised): 9 s on 16 vCPUs (AMD EPYC).", "r²SCAN+rVV10 relaxation, 2 runs (46 atoms): 20 s (120 k-points, 2 steps) and 32 s (30 k-points, 13 steps) on 16 vCPUs (AMD EPYC).", "r²SCAN+rVV10 single point with band energies, 2 runs (46 atoms, 30 k-points): 12 s (bands at 23 k-points) and 25 s (bands at 77 k-points) on 16 vCPUs (AMD EPYC).", "Together these used 28 vCPU-minutes."]}}